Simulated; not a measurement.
{"fragment": "Mo((CH3)3CN)(NH2)", "formula": "MoC4H11N2", "face": "β-Mo₂N(001)", "about": "Part of a network of reactions for the thermal atomic layer deposition of Mo2N on itself. The slab was cut from the crystal at rev-vdW-DF2's lattice (a = 4.244, c = 7.987 Å), and is 10.3 Å thick, with its lowest 67% of atoms held and Mo and N outermost. In rev-vdW-DF2 it had the lowest surface energy of 12 endings with the film's own formula, of 8 low-index faces that aren't polar, each in its smallest cell. In rev-vdW-DF2's tests of this slab with Cl, CO and an adatom, a finer k-mesh than the energies' moved an energy of adsorption by up to 0.03 eV (1.3%), a wider cell (where the site was the same) by 0.01 eV (0.4%), and more held layers by 0.01 eV (0.6%), where the percentages are of those energies' mean size. In rev-vdW-DF2 3.5% of the bulk crystal's phonon modes are imaginary, down to 125i cm⁻¹, so it may distort, though this slab didn't. By that functional's static energies this ending would take up more N wherever the film is stable, so a lone fragment here binds to a face that would probably be partly covered. Vibrations are taken on a rigid slab, so by the reduced mass the stretch of a bond to one of its N, other than H's, can be a quarter or more too low. The film is taken to be this form of the crystal, though it may grow in another, or be amorphous.", "method": "Plane-wave PAW DFT. rev-vdW-DF2 made the structures and vibrations, from starts that learned potentials proposed, and r²SCAN+rVV10, optB88-vdW and RPBE are single points on those structures. optB88-vdW is close kin to rev-vdW-DF2, so their agreement shows little, and RPBE has no dispersion, so it binds large fragments too weakly. A star marks what is adsorbed. Each fragment is alone in its cell on a clean face, where a film that grows is crowded and rough. Energies are electronic, with no zero-point energy unless they say so. The slab is Mo72N36, with its lowest 72 atoms held, in a cell of 1.08 nm² by 27.5 Å, with a dipole correction. Its k-mesh is 2×2 shifted for structures and 3×3 shifted for energies, which are extrapolated from a Gaussian smearing of 0.2 eV. Each energy had a search for lower electronic states. rev-vdW-DF2's also tested for a magnet, and the other methods have spin only where it found one. Free molecules and solids were relaxed in rev-vdW-DF2 too, in cells and meshes of their own, and each method has one cutoff for them and the slab. Atoms count as bonded within 1.22 times the sum of their covalent radii plus 0.1 Å, and hollows of different stacking aren't told apart. Wavenumbers are with the slab held still, so by the reduced mass the stretch of a bond to one of its atoms is too low, by up to about half where that atom is much the lighter.", "search": "The learned potential PET-MAD relaxed 112 starts, which were made by docking it at random sites. It then tried 96 changes to the lowest. Another learned potential relaxed 144 more starts. DFT relaxed 2 of the proposed structures.", "known_errors": ["Against 9 binding energies of H, O and small molecules on Ru, Rh and Ir, derived from measurements, the mean absolute error was 0.33 eV (29% of the mean size) in rev-vdW-DF2, 0.49 (43%) in r²SCAN+rVV10, 0.33 (29%) in optB88-vdW and 0.29 (25%) in RPBE. In rev-vdW-DF2, all of them were too strong. RPBE's error is mostly that of NH₃ and two alkanes, which it binds too weakly or not at all. In rev-vdW-DF2, 7 differences between them of over 0.2 eV (0.61 on average) were 25% off, and 100% had the right sign. So rev-vdW-DF2 missed our pass mark (0.2 eV and 25%, with differences under 50% off and 85% right in sign). Trends between faces are barely tested. No measured case had a halogen, a precursor or a large ligand, or was on Mo or a compound.", "In all 26 whole reactions that were checked against tabulated enthalpies (of metal halides, carbonyls and RuO₄), all four methods put the way from the gaseous precursor to the film too far uphill, by a mean 1.6 to 1.9 eV a molecule (47% to 57% of the mean size). Their spread doesn't show this error, and how it's shared among the steps is unknown.", "A random 75 early fragments were searched again, about three times as hard and from another seed. In rev-vdW-DF2 that found a state over 0.1 eV lower (3% of a mean formation energy) in 6 of them, by at most 0.8 eV. The larger ones among them had had about 50 to 65 starts on PET-MAD, where later ones have 112."], "first_starts_that_became_something_else_on_PET-MAD": {"Mo((CH3)3CN)* + NH2*": 1, "MoH((CH3)3CN)(NH)*": 1}, "formation_energy_eV": {"reaction": "Mo(solid) + 4 CH4(g) + 2 NH3(g) → Mo((CH3)3CN)(NH2)* + 5.5 H2(g)", "rev-vdW-DF2": 0.86, "r²SCAN+rVV10": 1.08, "optB88-vdW": 0.67, "RPBE": 3.28, "range": "2.61 eV, 177% of their mean size (0.41 eV without RPBE)", "signs": "agree"}, "in_rev-vdW-DF2": {"bonded": "Mo to 4 Mo; N to 1 Mo (×2)", "bonds_to_the_slab_Å": {"Mo1–Mo(s)": [2.63, 2.64, 2.77, 2.82], "N15–Mo(s)": [2.06], "N16–Mo(s)": [2.18]}, "own_bonds_Å": {"C2–C6": 1.54, "C6–C7": 1.54, "C6–C11": 1.54, "Mo1–N15": 1.89, "C6–N15": 1.46, "Mo1–N16": 2.1}, "bader_charge_e": -0.58, "bader_charges_e": {"Mo1": 0.73, "C2": 0.01, "C6": 0.39, "C7": 0.01, "C11": 0.01, "N15": -1.12, "N16": -1.21}, "work_function_eV": {"clean": 4.15, "with_it": 3.28}, "d_band_centre_of_the_bonded_atoms_when_clean_eV": -0.3, "largest_move_of_a_slab_atom_Å": 0.15, "wavenumbers_cm-1": "48 66 77 106 137 176 183 206 222 245 275 300 307 355 357 387 493 514 526 544 619 671 691 774 880 889 922 983 1007 1014 1160 1190 1192 1302 1313 1348 1405 1419 1424 1425 1443 1451 1469 2814 2823 2916 2962 2966 2984 2998 3016 3017 3333 3410", "poses_and_their_eV_above_it_on_the_structures_mesh": [["Mo to 4 Mo; N to 1 Mo (×2)", 0.0], ["Mo to 4 Mo; N to 1 Mo (×2)", 0.2]], "structure_Å": "Mo1 0.00 0.00 1.52; C2 1.68 3.50 2.86; H3 0.60 3.71 2.78; H4 2.21 3.93 1.99; H5 2.07 4.01 3.76; C6 1.94 1.99 2.92; C7 1.32 1.41 4.20; H8 0.23 1.59 4.21; H9 1.50 0.32 4.25; H10 1.75 1.86 5.10; C11 3.46 1.71 2.91; H12 3.94 2.14 3.81; H13 3.92 2.21 2.03; H14 3.66 0.63 2.87; N15 1.32 1.33 1.77; N16 -1.47 -1.45 1.90; H17 -2.37 -1.18 2.31; H18 -1.19 -2.36 2.31; Mo(s) -1.55 -1.53 -0.28; Mo(s) 1.49 1.49 -0.27; Mo(s) -1.44 1.37 -0.21; Mo(s) 1.36 -1.44 -0.21"}, "doubts": ["Some of these results are doubtful; see the notes after them."], "notes_on_the_results": {"doubts": ["It had the program's warning on its electronic state: density in vacuum."]}, "run_times": ["a search for a fragment's poses with the learned potential PET-MAD (126 atoms): 1,123 s on 16 vCPUs (AMD EPYC).", "relaxations with a learned potential, and not DFT (126 atoms): 31 s on one shared H100.", "rev-vdW-DF2 relaxation of a slab, 3 runs (108 to 126 atoms): 56 to 709 s each on 16 vCPUs (AMD EPYC, Intel Xeon).", "rev-vdW-DF2 single point on a slab, with a search for lower electronic states, 3 runs (108 to 126 atoms): 31 to 1,487 s each on 16 vCPUs (AMD EPYC, Intel Xeon).", "r²SCAN+rVV10 single point on a slab, with a search for lower electronic states, 2 runs (108 to 126 atoms): 227 to 607 s each on 16 vCPUs (AMD EPYC, Intel Xeon).", "optB88-vdW single point on a slab, with a search for lower electronic states, 2 runs (108 to 126 atoms): 95 to 109 s each on 16 vCPUs (AMD EPYC, Intel Xeon).", "RPBE single point on a slab, with a search for lower electronic states, 2 runs (108 to 126 atoms): 86 to 122 s each on 16 vCPUs (Intel Xeon).", "rev-vdW-DF2 force constants of an adsorbate by finite differences in the DFT code, 3 runs (126 atoms): 933 to 1,455 s each on 16 vCPUs (AMD EPYC, Intel Xeon)."]}